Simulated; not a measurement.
{"formula": "MnSn5Se6", "space_group": "C2/m", "property": "orbital make-up of the electronic states", "method": {"name": "r²SCAN+rVV10, with Löwdin's projections of the states", "program": "our DFT code", "known_error": "In our tests on 61 crystals, our DFT code and VASP agreed within 0.05 eV on a centre and 1 point on a share nine times in ten, but another choice of orbitals often changes a share by 10 to 60% of itself, and typically moves a centre by 0.1 eV, or by 0.3 for an early metal's d and 0.7 for a metal's p."}, "notes": ["Our DFT code projects the states on free atoms' orbitals, made orthogonal by Löwdin's method, and our own script averages over energy, so counts and shares are approximate.", "A shell's centre is the mean energy of the middle 80% of its filled states, over all its element's atoms, and its marks are the means around their 10% and 90% points. Its count includes its share of the bonds, so a formally empty shell has one too.", "Energies are from the valence-band top, and states are counted down to −12 eV, or −17 for Sn 5s, Sn 5p and Se 4p. A shell may have gaps between its marks, so its centre is a mean and needn't be a level. Weight in a distant band can pull a mark far out, and the centre too.", "The shares of the highest filled and the lowest empty state are means over any states that are degenerate with them. Those within 0.3 eV can differ, since a flatter band nearby can outweigh that state.", "The rest of the states lies in shells that aren't named, such as most elements' outer s, or in no orbital, as between the atoms. Most metals' empty p shells aren't projected on, so their neighbours' counts and shares take in part of that weight.", "These states are calculated without spin–orbit coupling, which would split Se 4p and Sn 5p.", "The remaining notes are on the crystal's structure and ground state.", "r²SCAN+rVV10 can choose the wrong magnetic order, or give one to a crystal that really has none."], "caution": "The crystal's structure or ground state is in some doubt; see the notes after the results.", "structure": {"cell": {"a": 7.26, "b": 12.461, "c": 7.258, "beta": 109.3}, "sites": [["Mn", "2a", 0, 0, 0], ["Sn", "2d", 0, 0.5, 0.5], ["Sn", "4g", 0, 0.3294, 0], ["Sn", "4h", 0, 0.1628, 0.5], ["Se", "4i", 0.2331, 0, 0.7523], ["Se", "8j", 0.2316, 0.1549, 0.2314]], "relaxed_in": "r²SCAN+rVV10", "starting_structure": "a calculated one from the Alexandria database"}, "values": {"filled_shells": {"Mn 3d": {"electrons_per_atom": 5.3, "centre_eV": -3.66, "lower_mark_eV": -4.6, "upper_mark_eV": -1.9}, "Sn 5s": {"electrons_per_atom": 1.9, "centre_eV": -6.24, "lower_mark_eV": -9.3, "upper_mark_eV": -1.1}, "Sn 5p": {"electrons_per_atom": 1.7, "centre_eV": null, "lower_mark_eV": null, "upper_mark_eV": -1.5}, "Se 4p": {"electrons_per_atom": 4.6, "centre_eV": -3.49, "lower_mark_eV": -6.6, "upper_mark_eV": -1.3}}, "shares_within_0.3_eV_of_the_valence_band_top_percent": {"Se 4p": 50, "Sn 5s": 25, "Sn 5p": 14, "Mn 3d": 5, "the rest": 6}, "shares_within_0.3_eV_of_the_conduction_band_bottom_percent": {"Sn 5p": 68, "Se 4p": 10, "Mn 3d": 1, "Sn 5s": 1, "the rest": 20}, "shares_of_the_highest_filled_state_percent": {"Se 4p": 50, "Sn 5s": 28, "Sn 5p": 9, "Mn 3d": 8, "the rest": 5}, "shares_of_the_lowest_empty_state_percent": {"Sn 5p": 71, "Se 4p": 7, "the rest": 22}}, "ground_state": {"method": "r²SCAN+rVV10", "program": "our DFT code", "energy_above_hull_meV_per_atom": 61, "magnetic_order": "antiferromagnetic"}, "notes_on_the_results": {"notes": ["Part of Sn 5p lies far down, among the s bands, which pull its lower mark down to −13.2 eV, and can pull its centre too, which comes out at −4.74 eV, so neither is given as a value.", "The remaining notes are on the crystal's structure and ground state.", "Calculated moments can open a gap as narrow as this crystal's in one that is really a metal, as r²SCAN's do in TaSe₂, though a real gap may also be wider."]}, "run_times": {"this_property": ["Our DFT code, r²SCAN+rVV10 single point with density of states (24 atoms, 75 k-points, 324-point k-mesh for the density of states, spin-polarised): 2.0 min on 16 vCPUs (AMD EPYC)."]}}